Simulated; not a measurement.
{"formula": "TiNb3Ga4", "space_group": "Pmn2_1", "property": "optical response and colour of a metal", "method": {"name": "r²SCAN", "program": "dft", "known_error": "In our tests on 21 metals, its reflectance near 633 nm missed the measured one by 4 percentage points in the median, but by 19 to 28 in copper, TiN and AuAl₂, and in an earlier test by 38 in VN."}, "notes": ["The spectrum is that of independent particles, without local fields or spin–orbit coupling. The free electrons' damping isn't calculated, but taken as 0.1 eV. The transitions between bands are smeared by 0.1 eV, and their lifetimes, which would smooth peaks and dips, are left out.", "A reflectance is a flat surface's at normal incidence, and the colour is that of its mirror reflection in daylight. They and ε are means over polarisations. The film is free-standing and has that mean ε, and the sunlight is AM1.5G. The sphere is far smaller than the wavelength, and a value for a range is a mean over photon energy. The dip is the lowest clear local minimum from 390 to 750 nm, and its place is only rough.", "The lowest plasmon is taken as the first energy at which ε₁ rises through zero with an ε₂ under 2, or under 5 if that zero is sharp. The strongest peak of energy loss can lie far higher. Over 8 eV ε₁ often grazes zero, so the plasmon can be many eV wide, and another zero could have counted. Its energy hasn't been tested against measurement."], "structure": {"cell": {"a": 8.593, "b": 5.488, "c": 5.489}, "sites": [["Ti", "2a", 0, 0.0243, 0], ["Nb", "2a", 0, 0.478, 0.4531], ["Nb", "4b", 0.2499, 0.2517, 0.7251], ["Ga", "2a", 0, 0.5173, 0.9584], ["Ga", "2a", 0, 0.9829, 0.4934], ["Ga", "4b", 0.2341, 0.7533, 0.7253]], "relaxed_in": "r²SCAN", "starting_structure": "a calculated one from the Alexandria database"}, "values": {"unscreened_plasma_energy_of_free_electrons_eV": 2.82, "least_unscreened_plasma_energy_over_polarisations_eV": 2.77, "polarisation_of_plasmon_and_onset": "none, as they are those of the mean ε", "lowest_plasmon_eV": 18.02, "interband_onset_eV": null, "reflectance_percent": {"450 nm": 51, "550 nm": 54, "633 nm": 56, "650 nm": 56}, "permittivity_at_633_nm": {"ε1": 2.4, "ε2": 25}, "dip_in_reflectance": {"wavelength_nm": 390, "reflectance_percent": 48}, "interband_ε2": {"0.5 eV": 84, "0.75 eV": 61, "1 eV": 43, "1.25 eV": 29, "1.5 eV": 26, "2 eV": 24, "3 eV": 16, "5 eV": 11}, "colour_CIELAB": {"L*": 78, "a*": 0, "b*": 3, "C*": 3}, "sunlight_absorbed_by_an_opaque_piece_percent": 42, "daylight_through_a_10_nm_film_percent": 20, "width_of_hyperbolic_range_eV": 0.0, "absorption_of_a_small_sphere_in_water_um2_per_um3": {"400 to 700 nm": 12, "700 to 1350 nm": 4.6}, "mean_interband_ε2_from_800_to_2500_nm": 46}, "ground_state": {"method": "r²SCAN", "program": "dft", "energy_above_hull_meV_per_atom": 110, "magnetic_order": "none"}, "notes_on_the_results": {"notes": ["The free electrons' plasma energy is 2.82 eV (2.8 along a, 2.8 along b and 2.9 along c). The mean ε₁ first rises through zero at 0.37 eV, but with an ε₂ of 100 that is too damped to count as a plasmon. The lowest zero that is sharp, or has little loss, is the plasmon at 18.02 eV.", "The mean ε₂ of the transitions between bands is already over 1 at 0.3 eV, the lowest energy that is looked at, so no onset is given. A clear window, in which it stays under 1 just above the plasmon, is looked for only where the plasmon lies under 5 eV.", "At 633 nm, by axis, ε is −0.16 + 28i along a, 4.2 + 23i along b and 3.2 + 24i along c. Depending on the polarisation, it reflects 59% along a, 53% along b and 55% along c, a contrast of 6 points.", "The absorption of a small sphere of it in water has no strong, clear peak between 0.5 and 5 eV, but rises to 46 μm² per μm³ by 5 eV. The sphere's plasmon needs ε₁ near −3.5 and a small ε₂.", "From 1.95 eV to 3.00 eV, ε₁ is negative for one polarisation and positive for another, and that is the widest of several such stretches. But to count as hyperbolic it has to be larger in size than ε₂ in both, and no such range is 0.05 eV wide. Within that stretch it comes nearest at 2.48 eV, where ε is −3.1 + 20i along a, 3.4 + 20i along b and 3.3 + 20i along c."]}, "run_times": {"this_property": ["r²SCAN single point with independent-particle optics (16 atoms, 240 k-points, 120-point k-mesh for the optics, 224 bands, k·p interpolation between the k-points): 6.9 min on 4 vCPUs (Intel Xeon)."]}}